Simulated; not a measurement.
{"formula": "ZrMoSb4", "space_group": "Cm", "property": "plasma frequency and Fermi velocity", "method": {"name": "r²SCAN", "program": "The DFT code and BoltzTraP2 26.3.1", "known_error": "In our tests on 28 metals, its plasma frequencies missed the measured ones by 13% in the median and were mostly too high, most of all in the magnets Fe and FeSn, at 1.7 and 2.6 times the measured."}, "notes": ["BoltzTraP2 interpolated the bands from 9044 irreducible k-points. The sums over the Fermi surface are at 300 K, without spin–orbit coupling. The plasma frequency is Drude's, unscreened. All electrons are taken to have one mean free path λ, which isn't calculated. Correlations that make electrons heavier are left out."], "caution": "Some of these results are doubtful; see the notes after them.", "structure": {"cell": {"a": 10.334, "b": 3.666, "c": 8.505, "beta": 119.39}, "sites": [["Zr", "2a", 0, 0, 0], ["Mo", "2a", 0.3046, 0, 0.3849], ["Sb", "2a", 0.2918, 0, 0.7124], ["Sb", "2a", 0.5614, 0, 0.309], ["Sb", "2a", 0.7586, 0, 0.1026], ["Sb", "2a", 0.9943, 0, 0.6437]], "relaxed_in": "r²SCAN", "starting_structure": "a calculated one, made by putting other elements into a structure from the Materials Project or the Crystallography Open Database and relaxing it with the learned potential PET-OMat"}, "values": {"plasma_frequency_eV": 0.47, "rms_fermi_velocity_1e5_m_per_s": 2.27, "resistivity_times_mean_free_path_1e-16_ohm_m2": 563, "lowest_plasma_frequency_eV": 0.31, "highest_plasma_frequency_eV": 0.65, "resistivity_times_mean_free_path_along_best_axis_1e-16_ohm_m2": 325, "resistivity_times_mean_free_path_along_worst_axis_1e-16_ohm_m2": null}, "ground_state": {"method": "r²SCAN", "program": "dft", "energy_above_hull_meV_per_atom": 18, "magnetic_order": "none"}, "notes_on_the_results": {"notes": ["The plasma frequency is 0.65 eV at 6° from the normal to the ab plane, 0.39 along b and 0.31 at 6° from a, with a root mean square of 0.47. On their own k-mesh, these sums have 0.039 states per eV and atom at the Fermi level.", "The resistivity times λ is 325 × 10⁻¹⁶ Ω m² at 5° from the normal to the ab plane, 781 along b and 1000 at 5° from a, with a harmonic mean of 563. A product of over 999 isn't given as a value, since it is only rough, and the k-mesh's noise can make it far too low.", "In this method it has few carriers, whose number rests on a slight overlap of the bands, so these figures are only rough.", "The remaining notes are on the crystal's structure and ground state.", "The ground state's bands, in r²SCAN, touch or overlap only slightly, and that functional can close a real gap."]}, "run_times": {"this_property": ["r²SCAN single point with band energies, 13 runs (6 atoms, 384 k-points): from 11 s (bands at 144 k-points) to 51 s (bands at 2,261 k-points) on 16 vCPUs (AMD EPYC), summing to 5.5 min.", "BoltzTraP2, band interpolation and Boltzmann transport, 4 runs (6 atoms, 3 bands): from 3 s (144 irreducible k-points) to 31 s (2,905 irreducible k-points) on 4 vCPUs (AMD EPYC), summing to 41 s.", "BoltzTraP2, band interpolation and Boltzmann transport (6 atoms, 3 bands, 9,044 irreducible k-points): 3.7 min on 32 vCPUs (AMD EPYC).", "Together these used 3.5 vCPU-hours."]}}